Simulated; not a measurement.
{"formula": "CoP4O11", "space_group": "P2_1/c", "property": "band gap", "method": {"name": "HSE06, without phonons or spin–orbit coupling", "program": "dft", "known_error": "In our tests on 44 magnetic insulators of 3d metals, HSE06 missed the measured gap, mostly an edge of absorption, by 0.7 eV on average, and was usually too wide."}, "notes": ["Excitations within a partly filled d shell can absorb light far below this gap.", "The remaining notes are on the crystal's structure and ground state.", "A crystal with this formula and space group has been made, but this one began from another, predicted structure, and needn't have the same arrangement of atoms.", "r²SCAN+U can choose the wrong magnetic order, or give one to a crystal that really has none."], "caution": "The crystal's structure or ground state is in some doubt; see the notes after the results.", "values": {"band_gap_eV": 5.12, "gap_type": "direct", "valence_top_at": "Γ", "conduction_bottom_at": "Γ", "least_direct_gap_eV": 5.12, "sizes_of_the_largest_moments_within_atomic_spheres_μB": {"Co": 2.67}}, "structure": {"cell": {"a": 8.134, "b": 12.372, "c": 11.05, "beta": 130.53}, "sites": [["Co", "4e", 0.0101, 0.0334, 0.2375], ["P", "4e", 0.0004, 0.211, 0.6031], ["P", "4e", 0.3386, 0.503, 0.6559], ["P", "4e", 0.352, 0.1495, 0.598], ["P", "4e", 0.3512, 0.6674, 0.2347], ["O", "4e", -0.0001, 0.1014, 0.6542], ["O", "4e", 0.0409, 0.1916, 0.1945], ["O", "4e", 0.1653, 0.2159, 0.5668], ["O", "4e", 0.2051, 0.532, 0.6978], ["O", "4e", 0.2252, 0.7338, 0.0768], ["O", "4e", 0.2203, 0.6022, 0.2532], ["O", "4e", 0.2534, 0.0132, 0.992], ["O", "4e", 0.2929, 0.0774, 0.4709], ["O", "4e", 0.468, 0.093, 0.7628], ["O", "4e", 0.4787, 0.1035, 0.2609], ["O", "4e", 0.4854, 0.742, 0.868]], "relaxed_in": "r²SCAN+U (U = 2.3 eV on Co)", "starting_structure": "a calculated one from the Alexandria database"}, "ground_state": {"method": "r²SCAN+U", "program": "dft", "energy_above_hull_meV_per_atom": 0, "band_gap_eV": 4.01, "magnetic_order": "antiferromagnetic", "kind_of_order_is_decided_in_this_method": false}, "notes_on_the_results": {"notes": ["The remaining notes are on the crystal's structure and ground state.", "The magnetic order is undecided, since the lowest states are too close to rank with confidence."]}, "run_times": {"this_property": ["HSE06 single point with band energies (64 atoms, 8 k-points, bands at 4 k-points, spin-polarised): 3.2 min on 32 vCPUs (Intel Xeon)."]}}